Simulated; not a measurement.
{"formula": "TaCuAu", "space_group": "P-6m2", "property": "electric field gradients and quadrupole couplings", "method": {"name": "r²SCAN", "program": "dft", "known_error": "These runs use's own PAW data, which differ from the ground state's."}, "notes": ["The gradients are for atoms at rest. Vzz is the tensor's principal value of largest size. A coupling is the size of eQVzz/h, for the isotope's tabulated quadrupole moment Q (Stone, IAEA, INDC(NDS)-0833, 2021).", "Spin–orbit coupling is left out, which can move the gradients at and beside Ta and Au. In our tests it moved some heavy elements' by next to nothing, and Bi's in Bi₂Se₃ by over half."], "caution": "Some of these results are doubtful; see the notes after them.", "values": {"sites": {"Ta": {"Vzz_1e21_V_per_m2": -7.4, "asymmetry": 0.0, "isotope": "181Ta", "quadrupole_coupling_size_MHz": 567, "highest_NQR_line_MHz": 122}, "Cu": {"Vzz_1e21_V_per_m2": 4.07, "asymmetry": 0.0, "isotope": "63Cu", "quadrupole_coupling_size_MHz": 21.6, "highest_NQR_line_MHz": 10.8}, "Au": {"Vzz_1e21_V_per_m2": 13.9, "asymmetry": 0.0, "Vzz_axis": "along c (towards a neighbouring Au)", "isotope": "197Au", "quadrupole_coupling_size_MHz": 184, "highest_NQR_line_MHz": 92.1}}}, "structure": {"cell": {"a": 4.434, "c": 2.706}, "sites": [["Ta", "1a", 0, 0, 0], ["Cu", "1d", "1/3", "2/3", 0.5], ["Au", "1f", "2/3", "1/3", 0.5]], "relaxed_in": "r²SCAN", "starting_structure": "a calculated one from the Alexandria database"}, "ground_state": {"method": "r²SCAN", "program": "dft", "energy_above_hull_meV_per_atom": 85, "magnetic_order": "none"}, "notes_on_the_results": {"notes": ["By Löwdin's projections in the DFT code, Au's d orbitals hold 9.52 electrons, and dxy + dx²−y² − (dxz + dyz)/2 − dz² is −0.03, with z along the axis of Vzz. These counts move charge from anions to cations, so they compare only between sites with like neighbours, and to about 0.03 electron. A positive imbalance makes Vzz more positive, but uneven p orbitals, which aren't counted, often outweigh it.", "The gradient at Au is less sure than the known error says. Those of linear gold(I) were 11 to 38% too small, and those of square-planar gold(III) up to 1.9 mm/s off, most of all where the measured one is near zero.", "At Ta and Cu, a coarser mesh of k-points may change the gradient by up to a quarter, or by 0.04 × 10²¹ V/m² where it is small."]}, "run_times": {"this_property": ["r²SCAN single point with electric field gradients (3 atoms, 25,625 k-points): 59 s on 4 vCPUs (Intel Xeon).", "r²SCAN single point with electric field gradients on a coarser k-mesh as a check (3 atoms, 10,830 k-points): 44 s on 4 vCPUs (Intel Xeon).", "r²SCAN single point (3 atoms, 5,400 k-points): 29 s on 4 vCPUs (AMD EPYC).", "Together these used 8.8 vCPU-minutes."]}}